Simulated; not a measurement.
{"formula": "Sr3Pd2Ag", "space_group": "Pnma", "property": "orbital make-up of the electronic states", "method": {"name": "r²SCAN, with Löwdin's projections of the states", "program": "our DFT code", "known_error": "In our tests on 61 crystals, our DFT code and VASP agreed within 0.05 eV on a centre and 1 point on a share nine times in ten, but another choice of orbitals often changes a share by 10 to 60% of itself, and typically moves a centre by 0.1 eV, or by 0.3 for an early metal's d and 0.7 for a metal's p."}, "notes": ["Our DFT code projects the states on free atoms' orbitals, made orthogonal by Löwdin's method, and our own script averages over energy, so counts and shares are approximate.", "A shell's centre is the mean energy of the middle 80% of its filled states, over all its element's atoms, and its marks are the means around their 10% and 90% points. Its count includes its share of the bonds, so a formally empty shell has one too.", "Energies are from the Fermi level, and states are counted down to −12 eV. A shell may have gaps between its marks, so its centre is a mean and needn't be a level. Weight in a distant band can pull a mark far out, and the centre too.", "Densities of states are of both spins, and are converged to about 5%, except beside narrow peaks and in dips. Those at the Fermi level are averaged over about 0.1 eV, so beside a steep edge they take in its tail.", "The empty d shell of Sr is projected on for the shares, and not for the counts.", "The d shell of Sr is wide enough to take in part of the neighbours' states, so its weight at the Fermi level can be too high."], "caution": "Some of these results are doubtful; see the notes after them.", "values": {"filled_shells": {"Pd 4d": {"electrons_per_atom": 9.7, "centre_eV": -2.5, "lower_mark_eV": -3.1, "upper_mark_eV": -2.1}, "Ag 4d": {"electrons_per_atom": 9.9, "centre_eV": -5.21, "lower_mark_eV": -5.4, "upper_mark_eV": -4.3}}, "states_at_the_fermi_level_per_eV_per_atom": 0.52, "mean_states_per_eV_per_atom_in_ranges_from_the_fermi_level": {"−1.5 to 0 eV": 0.33, "−0.3 to 0 eV": 0.46, "0 to 0.3 eV": 0.47, "0 to 1.5 eV": 0.67}, "shares_at_the_fermi_level_percent": {"Sr 4d": 51, "Pd 4d": 7, "Ag 4d": 1, "the rest": 40}, "states_at_the_fermi_level_per_eV_per_atom_of_its_element": {"Sr 4d": 0.53, "Pd 4d": 0.11, "Ag 4d": 0.041}}, "structure": {"cell": {"a": 12.496, "b": 4.498, "c": 12.413}, "sites": [["Sr", "4c", 0.0547, 0.25, 0.1237], ["Sr", "4c", 0.2044, 0.25, 0.8099], ["Sr", "4c", 0.3794, 0.25, 0.0602], ["Pd", "4c", 0.3116, 0.25, 0.4946], ["Pd", "4c", 0.4822, 0.25, 0.8122], ["Ag", "4c", 0.1275, 0.25, 0.3722]], "relaxed_in": "r²SCAN", "starting_structure": "a calculated one from the Alexandria database"}, "ground_state": {"method": "r²SCAN", "program": "our DFT code", "energy_above_hull_meV_per_atom": 49, "magnetic_order": "none"}, "notes_on_the_results": {"notes": ["Within 1.5 eV of the Fermi level the density of states, per eV and atom and averaged over about 0.1 eV, is highest (1.15) at +1.40 eV. Within 1.5 eV of the Fermi level it is lowest (0.17) at −1.45 eV.", "The rest of the states lies in shells that aren't named, such as most elements' outer s, or in no orbital, as between the atoms. At the Fermi level it is so large that the named shells are a poor description. Most metals' empty p shells aren't projected on, so their neighbours' counts and shares take in part of that weight."]}, "run_times": {"this_property": ["Our DFT code, r²SCAN single point with density of states, 2 runs (24 atoms, 72 k-points, 540-point k-mesh for the density of states): 8.8 to 9.4 min each on 16 vCPUs (Intel Xeon).", "Of these, the runs added for the analysis of the shells (methods run: r²SCAN) used 2.5 vCPU-hours.", "Of these, the runs added for the analysis of the Fermi level (methods run: r²SCAN) used 2.4 vCPU-hours.", "A calculation may also rest on runs that weren't added for it."]}}